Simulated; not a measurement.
{"material": "amorphous Si₅₁La₃₀Zr₁₉ oxynitride with 35% N", "nominal_atomic_percent": {"La": 11.65, "N": 21.4, "O": 39.75, "Si": 19.81, "Zr": 7.38}, "how_its_cells_were_made": "The learned potential PET-MAD-S 1.6 cooled 6 melts of about 102 atoms (starting temperature 3800 to 4300 K) at 83 to 95 K/ps, with its pressure corrected to DFT's, to 45% of their starting temperature, and then to 300 K in a few ps. VASP, in r²SCAN+rVV10 without spin, then relaxed each glass's atoms and volume at 0 K. Springs kept the hot anions from pairing. So fast a quench leaves more disorder than a real glass has, and the composition may really crystallise or unmix.", "cell": "Number 2 of 6. One cell's values scatter about the glass's.", "atoms_in_the_cell": {"La": 11, "N": 21, "O": 39, "Si": 20, "Zr": 7}, "structure": {"method": "A learned potential's quench, last relaxed in r²SCAN+rVV10 by our DFT code.", "cubic_cell_side_angstrom": 10.97, "positions_angstrom": {"La": [[8.0, 9.54, 1.87], [10.22, 5.87, 0.21], [2.46, 1.65, 4.22], [2.54, 8.68, 0.54], [3.74, 6.49, 7.97], [3.91, 2.47, 0.83], [2.71, 10.51, 7.59], [6.55, 0.62, 7.14], [5.52, 5.93, 0.11], [10.46, 4.11, 4.38], [7.85, 6.66, 7.79]], "N": [[3.26, 6.64, 10.28], [0.7, 1.15, 8.38], [3.49, 4.8, 1.33], [8.63, 10.7, 10.76], [10.26, 4.33, 8.45], [8.21, 3.1, 3.48], [4.73, 8.9, 7.23], [5.84, 7.01, 8.95], [10.21, 3.78, 1.76], [7.15, 1.71, 9.27], [0.02, 9.81, 6.35], [7.76, 6.02, 3.88], [7.51, 4.35, 8.51], [8.19, 8.21, 5.6], [6.55, 7.51, 1.85], [5.57, 8.0, 4.47], [2.05, 4.19, 4.23], [7.08, 9.55, 8.57], [3.07, 6.43, 5.36], [7.84, 5.0, 1.24], [5.16, 10.72, 5.1]], "O": [[8.77, 4.35, 6.13], [1.23, 9.53, 9.39], [3.25, 1.64, 6.58], [7.03, 0.55, 3.22], [9.14, 7.33, 1.8], [1.3, 6.6, 1.11], [6.66, 2.28, 5.29], [0.47, 10.1, 0.92], [9.69, 10.31, 8.47], [0.58, 6.61, 9.01], [1.88, 8.04, 7.12], [5.32, 9.78, 2.47], [5.45, 3.67, 10.3], [10.47, 1.16, 2.26], [8.74, 0.7, 5.17], [10.24, 6.84, 6.93], [3.6, 4.24, 6.64], [6.43, 6.04, 6.03], [3.86, 7.51, 2.36], [0.17, 2.01, 10.83], [6.01, 0.4, 0.25], [2.9, 3.09, 8.86], [1.54, 10.7, 3.31], [3.38, 0.13, 0.13], [4.49, 1.34, 2.89], [0.29, 2.1, 5.34], [1.35, 4.46, 10.62], [5.37, 2.87, 7.77], [7.96, 2.19, 0.9], [0.77, 7.61, 4.61], [8.97, 2.09, 7.45], [1.77, 2.39, 1.92], [4.59, 0.46, 8.79], [9.99, 9.76, 3.16], [4.77, 9.2, 10.04], [9.26, 8.14, 9.55], [3.09, 9.11, 5.16], [1.18, 4.97, 6.8], [5.14, 4.56, 3.78]], "Si": [[7.78, 1.64, 4.25], [3.77, 2.86, 7.51], [5.29, 8.15, 2.8], [2.42, 4.92, 5.69], [2.37, 5.59, 0.3], [2.12, 7.81, 5.48], [6.42, 3.2, 9.08], [7.5, 1.1, 10.74], [4.74, 9.14, 5.52], [8.48, 3.5, 1.8], [0.07, 5.69, 7.79], [0.21, 10.66, 2.45], [0.22, 2.43, 1.48], [5.41, 0.15, 3.49], [7.83, 6.39, 2.23], [4.75, 10.83, 10.28], [8.48, 9.62, 9.4], [8.83, 3.69, 7.67], [5.66, 8.66, 8.67], [7.04, 7.19, 4.94]], "Zr": [[10.05, 8.7, 4.95], [6.83, 4.34, 4.85], [3.52, 5.48, 3.24], [0.89, 3.05, 9.14], [10.35, 0.86, 6.59], [0.01, 8.51, 8.08], [10.91, 0.09, 10.04]]}}, "density": {"method": "The volume that VASP's r²SCAN+rVV10 gave after the learned potential's quench.", "known_error": "It was 4% from the measured density (root mean square) in 45 oxide glasses and dense films.", "g_per_cm3": 4.59}, "thermal_conductivity": {"method": "Calculated by the harmonic theory of Allen and Feldman, in r²SCAN+rVV10 without spin, by our plane-wave PAW DFT code. That relaxed the cell's atoms again at its volume, to 0.003 eV/Å, and found its force constants by perturbation theory, at 500 eV and Γ. They were interpolated to 4×4×4 wavevectors, with the long-ranged forces of the Born charges. A mode's diffusivity sums its couplings to the others by the heat flux, and we gave that sum's delta function a Gaussian's standard deviation of 1.4 meV, which is four spacings of the lower half of the modes. The modes have Bose–Einstein statistics, and the structure is frozen at every temperature. Anharmonicity, the long free paths of sound waves, any electrons' heat and a film's interfaces are left out.", "known_error": "It usually reads low, and it failed its check on films. For about 55 bulk oxide glasses at room temperature, it gave a median 0.8 of the measured value, and 0.65 to 1.1 for eight in ten. About a quarter of those were measured as diffusivities, which we multiplied by our own heat capacities. For 19 oxide and nitride films the median was 0.8 too, but that range was 0.5 to 1.6, and it predicted the changes between one laboratory's films no better than assuming none. In–Zn and In–Ga–Zn oxides read 0.45 to 0.75, and no oxide of Hf or Zr could be checked. Other temperatures are nearly unchecked, and the cold values can be much lower still, as Si₃N₄'s was at 100 K.", "at_300_k_w_per_m_k": 0.698, "along_x_y_and_z_at_300_k_w_per_m_k": [0.72, 0.747, 0.627], "by_temperature_w_per_m_k": {"100 K": 0.351, "150 K": 0.481, "200 K": 0.576, "250 K": 0.646, "300 K": 0.698, "400 K": 0.767, "500 K": 0.808, "600 K": 0.834}}, "dielectric_response": {"method": "Perturbation theory in r²SCAN+rVV10 by our DFT code, on a shifted 2×2×2 mesh, with the ions' part from the harmonic modes at Γ. One soft mode can dominate that part in a cell.", "known_error": "These weren't themselves checked against measurements. In 356 oxide cells both constants were a median 2% above those of a method in VASP, whose static constant erred by about 25% against measured oxides. That one was 1.6 to 1.8 times too high for five of nine films with much La or Zr, and only 0.4 to 0.6 of the four highest measured constants, those of Nb₂O₅, SrTa₂O₆, LaLuO₃ and a bismuth borate.", "electronic_dielectric_constant": 4.1, "static_dielectric_constant": 15.3, "mean_born_charges_e": {"La": 4.13, "N": -2.7, "O": -2.21, "Si": 3.24, "Zr": 4.66}}, "run_times": ["r²SCAN+rVV10 relaxation, perturbation theory with a field and Allen–Feldman sums in our DFT code (98 atoms): 457 s on 16 vCPUs (AMD EPYC)."]}